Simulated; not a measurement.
{"formula": "Cs2CaInSb2", "space_group": "Ibam", "property": "Mössbauer parameters", "of": {"nucleus": "121Sb"}, "method": {"name": "r²SCAN+rVV10", "program": "dft", "known_error": "In our tests its isomer shifts missed 16 measured ones by 0.5 mm/s on average, and its quadrupole couplings missed 83 measured ones of various elements, three of them Sb's, by 10% in the median."}, "notes": ["The parameters are for atoms at rest. Velocities are for the γ ray of 37.13 keV. The coupling is eQVzz, for the ground level's tabulated quadrupole moment Q of −543 mb (Stone, IAEA, INDC(NDS)-0833, 2021).", "The isomer shift is against InSb, from the density at the nucleus by a straight line that is fitted to the measured shifts of 16 sites. In our tests that line put InSb itself at +0.47 mm/s, and not at zero. How well it ranks similar crystals hasn't been tested.", "Spin–orbit coupling is left out, which can move the gradients at and beside In and Sb. In our tests it moved some heavy elements' by next to nothing, and Bi's in Bi₂Se₃ by over half.", "Where the asymmetry is near 1, the signs and Vzz's axis say little."], "values": {"sites": {"Sb": {"isomer_shift_mm_per_s": 0.48, "quadrupole_coupling_mm_per_s": -9.43, "Vzz_1e21_V_per_m2": 21.5, "asymmetry": 0.95, "Vzz_axis": "at 38° to its shortest bond (to In)"}}}, "structure": {"cell": {"a": 7.305, "b": 17.469, "c": 7.57}, "sites": [["Cs", "8j", 0.2397, 0.3219, 0], ["Ca", "4a", 0, 0, 0.25], ["In", "4b", 0.5, 0, 0.25], ["Sb", "8j", 0.2453, 0.5962, 0]], "relaxed_in": "r²SCAN+rVV10", "starting_structure": "a calculated one from the Alexandria database"}, "ground_state": {"method": "r²SCAN+rVV10", "program": "dft", "energy_above_hull_meV_per_atom": 64, "magnetic_order": "none"}, "notes_on_the_results": {"notes": ["By Löwdin's projections, Sb's valence shell holds 1.57 s and 3.83 p electrons, of which the p orbital along the axis of Vzz holds 1.13 electrons, and the two across it 1.35 each on average. These counts move charge from anions to cations, so they compare only between sites with like neighbours, and to about 0.03 electron. In our tests such counts followed large changes of a gradient, but not always those of about 10%. In a few test crystals an s electron was worth about −19 mm/s of shift, and a p electron +1."]}, "run_times": {"this_property": ["r²SCAN+rVV10 single point with electric field gradients, 2 runs (12 atoms): 23 s (200 k-points) and 28 s (432 k-points) on 16 vCPUs (Intel Xeon).", "r²SCAN+rVV10 single point (12 atoms, 200 k-points): 25 s on 16 vCPUs (Intel Xeon).", "Together these used 20 vCPU-minutes."]}}